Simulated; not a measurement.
{"formula": "C12H32CuF2N4O4", "space_group": "P-1", "property": "band gap", "method": {"name": "HSE06, without phonons or spin–orbit coupling", "program": "dft", "known_error": "In our tests on nine magnetic oxides of copper, HSE06's gap was always wider than the measured one, by 1.4 eV on average."}, "notes": ["The least direct gap is taken within one spin.", "Excitations within a partly filled d shell can absorb light far below this gap.", "Coordinates of k are in the reciprocal axes of the conventional cell.", "The remaining notes are on the crystal's structure and ground state.", "r²SCAN+rVV10 can choose the wrong magnetic order, or give one to a crystal that really has none."], "caution": "The crystal's structure or ground state is in some doubt; see the notes after the results.", "structure": {"cell": {"a": 7.008, "b": 7.029, "c": 9.853, "alpha": 108.34, "beta": 93.48, "gamma": 112.21}, "sites": [["N", "2i", 0.0913, 0.8935, 0.1487], ["N", "2i", 0.1383, 0.8462, 0.8586], ["H", "2i", 0.0352, 0.2501, 0.8597], ["H", "2i", 0.0572, 0.2044, 0.482], ["H", "2i", 0.1385, 0.663, 0.6452], ["H", "2i", 0.1463, 0.0264, 0.6541], ["H", "2i", 0.1712, 0.7334, 0.8894], ["H", "2i", 0.1419, 0.5698, 0.2592], ["H", "2i", 0.202, 0.9506, 0.367], ["H", "2i", 0.2105, 0.848, 0.12], ["H", "2i", 0.232, 0.5705, 0.4307], ["H", "2i", 0.2819, 0.9721, 0.8684], ["H", "2i", 0.2969, 0.3196, 0.1367], ["H", "2i", 0.3673, 0.4453, 0.7645], ["H", "2i", 0.3874, 0.6698, 0.0186], ["H", "2i", 0.4369, 0.3291, 0.4392], ["H", "2i", 0.4864, 0.1834, 0.273], ["H", "2i", 0.486, 0.7299, 0.1826], ["Cu", "1a", 0, 0, 0], ["C", "2i", 0.0021, 0.1168, 0.3638], ["C", "2i", 0.0338, 0.7278, 0.7024], ["C", "2i", 0.1682, 0.0425, 0.3042], ["C", "2i", 0.172, 0.4681, 0.3145], ["C", "2i", 0.3419, 0.3997, 0.2573], ["C", "2i", 0.3727, 0.2405, 0.3222], ["O", "2i", 0.4685, 0.4053, 0.7063], ["O", "2i", 0.4633, 0.7956, 0.1119], ["F", "2i", 0.2282, 0.4964, 0.8687]], "relaxed_in": "r²SCAN+rVV10", "starting_structure": "a measured one from the Crystallography Open Database"}, "values": {"band_gap_eV": 3.58, "gap_type": "between opposite spins", "valence_top_at": "zone-boundary point k = (0, 0, 0.5)", "conduction_bottom_at": "zone-boundary point k = (0, 0.5, −0.5)", "least_direct_gap_eV": 4.84, "least_direct_gap_at": "zone-boundary point k = (0.5, −0.5, 0.5)", "sizes_of_the_largest_moments_within_atomic_spheres_μB": {"Cu": 0.65}}, "ground_state": {"method": "r²SCAN+rVV10", "program": "dft", "energy_above_hull_meV_per_atom": 94, "band_gap_eV": 1.58, "magnetic_order": "ferromagnetic", "kind_of_order_is_decided_in_this_method": false}, "notes_on_the_results": {"notes": ["The valence top is in the majority spin, and the conduction bottom in the other.", "The remaining notes are on the crystal's structure and ground state.", "The magnetic order is undecided, since the lowest states are too close to rank with confidence. The spins lie 7.0 Å or more apart and hardly couple, so they would be paramagnetic at all but the lowest temperatures."]}, "run_times": {"this_property": ["HSE06 single point with band energies (55 atoms, 18 k-points, bands at 7 k-points, spin-polarised): 38 s on 16 vCPUs (AMD EPYC)."]}}